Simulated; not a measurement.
{"material": "amorphous SiO₂/largely crystalline HfO₂ with an oxide layer of 50% Al and 50% Ti, at 3.6×10¹⁴ cations/cm²", "family": "thinner and thicker dipole layers between amorphous silica and largely crystalline hafnia", "design": {"dopant": "Al", "codopant": "Ti", "share": 50, "cations": 4}, "added_cations_1e14_per_cm2": {"Al": 1.81, "Ti": 1.81}, "method": "Learned potentials made this structure. NEP89 quenched the two films, and PET-MAD relaxed them, and then, with every mass set to 25 u, melted the middle of the stack at 5000 K, held it at 3200 K for 4.5 ps, cooled it to 1400 K in 9 ps and then to 100 K, and relaxed it. r²SCAN at 500 eV (PAW, Γ point, dipole correction) then relaxed it for up to 12 steps, towards 0.12 eV/Å. Atoms tagged 0 stayed where the potentials put them, and those tagged 2 moved as one body. The undoped stacks' and crystalline oxides' values were calculated beforehand in the DFT code, with the same PAW files. A threshold shift is the vacuum step of a blank, which is the same stack with a layer of HfO₂, less this stack's. The blank's layer has as many cations as this one. What HSE06 adds to the blank is taken from a blank with eight. No cell was tested for whether bonds still join the silica to the hafnia.", "check_against_measurements": "At this dose the method failed its check. With La, Al and Y, mean shifts from the blank were 0.165 V off, where predicting no shift gives 0.166, though the three came out in the measured order. From the stack with no layer, which wasn't the check's zero, they were 0.05 V off. The measured values were interpolated or scaled from other doses, and the other elements and quantities are unchecked at this one. Measured with Al alone, in other stacks: +40 mV for each 10¹⁴/cm² (Suarez-Segovia et al., IEEE Electron Device Letters), and +0.12 V for 0.56 nm of its oxide (Zheng et al., IEEE Transactions on Electron Devices, 2022). Measured with Ti alone, in other stacks: about +0.25 V for 1 nm of its oxide (Maeng et al., Applied Physics Letters 96, 082905, 2010).", "limits": "There is no silicon channel, gate metal or fixed charge, and the layer was put at the interface by hand. The potentials have no explicit long-range electrostatics. PET-MAD's energies favour large dipoles more than r²SCAN's do, so it probably exaggerates differences between layers. The slab's free faces can set its gap. The melt's height is fixed by an assumed volume for each oxide, which the added thickness mostly repeats.", "note": "This is one small glass. Its step scatters from glass to glass by 0.6 to 1.2 V, depending on the layer, so only the mean of many is a prediction. A state's shares are as the DFT code divides it among the atoms, and another division would give other shares.", "zero_of_the_shifts": "The blank only adds HfO₂ to HfO₂, which should shift nothing, yet its vacuum step lies 0.21 ± 0.05 V from that of the stack with no layer, for an unknown cause. So the zero of these shifts is unsure by about that much, and those from the blank were mostly more negative than the measured ones.", "threshold_shift_of_all_cells_V": {"mean": 0.027, "standard_error": 0.071, "cells": 127, "mean_from_the_stack_with_no_layer": 0.244}, "r2SCAN": {"vacuum_step_hafnia_less_silica_eV": -2.135, "slab_gap_eV": 3.472, "highest_filled_state_shares": {"O": 0.93, "Si": 0.03, "Hf": 0.0, "Ti": 0.04, "Al": 0.0}, "lowest_empty_state_shares": {"O": 0.23, "Si": 0.01, "Hf": 0.04, "Ti": 0.71, "Al": 0.0}, "threshold_shift_V": 0.688, "largest_force_left_eV_per_angstrom": 0.119, "dopants": {"Al": {"effective_coordination_number": 4.22, "oxygen_bond_angstrom": 1.824, "share_of_its_oxygens_on_Si": 0.0, "share_of_its_oxygens_on_Hf": 0.89}, "Ti": {"effective_coordination_number": 3.72, "oxygen_bond_angstrom": 1.825, "share_of_its_oxygens_on_Si": 0.29, "share_of_its_oxygens_on_Hf": 0.43}}, "Si_O_Si_bridges": 46, "oxygens_on_one_Si": 4, "O_O_bonds": 0}, "structure_from_the_learned_potentials": {"cell_angstrom": [10.5, 10.5, 28.0], "elements": "O Si O O O O Si O O O Si O O Si O O Si Si Si O O Si O O O Si Si O Si O O O Si O O Si Si O O Si O Si O Si O O O O Si Si O O Si O O Si O O Si O O O O O O O Si O O O Si O O O Hf O O O O O Hf O O Hf O O Hf O O O Hf O O O Hf O O O Hf O Hf O O O O O O O O O O O Hf O O Hf Hf Hf O O Hf O O Hf Hf Hf Hf Hf Hf Hf O O O Hf Hf Hf O O O O O O Hf O Ti O Al O Al O O Ti O O O", "tags": "01001000101100110111010010110011010010011000100000010010000101110110111111221222111211221221211221211122211212222211212222212122211111112111121211111111111", "positions_angstrom": [[7.891, 5.193, 6.531], [9.259, 1.735, 10.492], [6.822, 0.282, 8.26], [1.609, 0.13, 8.211], [1.69, 1.652, 10.525], [0.536, 1.276, 6.09], [8.693, 3.921, 7.195], [8.406, 7.182, 8.232], [2.735, 6.066, 12.372], [0.491, 7.145, 8.124], [8.983, 4.708, 10.431], [7.72, 1.797, 10.062], [2.058, 3.404, 5.581], [9.74, 7.282, 9.171], [9.909, 6.031, 10.132], [7.23, 9.207, 10.166], [4.563, 2.6, 8.469], [2.348, 7.555, 11.78], [3.406, 4.817, 11.625], [7.365, 5.151, 10.689], [5.439, 8.671, 7.964], [8.653, 9.413, 10.949], [3.94, 5.146, 5.442], [1.858, 6.798, 5.851], [3.232, 4.971, 10.024], [4.308, 0.776, 6.141], [6.094, 5.954, 11.214], [2.554, 7.44, 10.142], [6.03, 9.64, 9.114], [7.02, 7.79, 6.058], [5.756, 9.953, 12.334], [3.53, 0.726, 11.995], [7.302, 1.797, 8.527], [9.747, 8.658, 10.02], [4.41, 7.724, 5.696], [0.564, 7.515, 6.528], [7.335, 7.984, 13.325], [9.622, 7.086, 5.9], [4.414, 2.258, 5.392], [3.096, 2.03, 11.196], [9.256, 0.367, 11.382], [1.221, 1.483, 9.013], [6.127, 2.892, 8.567], [3.434, 6.524, 6.178], [5.043, 4.883, 12.056], [3.928, 3.719, 7.515], [5.436, 10.142, 5.783], [4.317, 1.161, 7.732], [8.194, 6.815, 6.652], [3.628, 3.622, 5.926], [8.135, 2.38, 7.243], [5.143, 2.127, 13.69], [0.884, 2.815, 6.51], [3.536, 6.479, 7.788], [10.108, 1.383, 9.165], [1.424, 10.497, 6.589], [8.848, 4.271, 8.756], [2.868, 0.084, 5.853], [5.616, 8.594, 6.347], [9.578, 3.226, 10.993], [0.703, 9.109, 6.27], [6.394, 7.07, 12.359], [2.938, 3.36, 12.129], [3.478, 8.654, 12.155], [10.112, 3.799, 6.422], [4.072, 2.429, 9.987], [3.617, 6.441, 9.394], [1.507, 2.741, 8.026], [5.142, 6.616, 10.05], [8.536, 8.689, 12.42], [4.359, 9.886, 11.587], [4.696, 9.913, 10.002], [9.404, 5.2, 12.207], [1.573, 6.136, 16.884], [10.134, 0.625, 21.078], [8.387, 10.008, 20.792], [8.37, 6.178, 16.888], [6.635, 9.686, 22.603], [8.386, 7.285, 20.6], [8.382, 2.035, 20.592], [6.118, 0.387, 14.03], [3.687, 4.458, 15.119], [8.576, 9.215, 17.055], [4.884, 8.539, 22.181], [8.37, 6.98, 14.098], [0.924, 0.508, 16.929], [1.383, 8.541, 22.184], [1.383, 4.762, 20.794], [9.716, 3.839, 15.1], [4.884, 10.01, 20.789], [8.383, 3.286, 22.178], [8.079, 1.253, 16.782], [8.384, 4.76, 20.792], [0.038, 8.522, 18.14], [8.552, 7.529, 18.346], [3.135, 1.994, 22.548], [3.138, 7.245, 22.556], [6.397, 3.259, 18.673], [6.634, 5.874, 21.083], [3.166, 5.907, 18.978], [8.085, 2.708, 15.3], [7.862, 1.251, 14.058], [4.882, 4.761, 20.793], [6.631, 7.246, 22.551], [6.633, 1.994, 22.546], [3.246, 8.372, 18.113], [6.442, 0.806, 18.838], [4.88, 7.286, 20.596], [3.27, 0.94, 18.994], [4.882, 2.035, 20.592], [10.13, 1.993, 22.551], [1.383, 10.01, 20.791], [3.133, 0.625, 21.077], [1.38, 7.288, 20.602], [0.018, 6.161, 14.819], [6.78, 10.139, 17.16], [8.385, 8.538, 22.182], [5.306, 3.93, 14.131], [3.132, 9.687, 22.604], [1.38, 2.038, 20.594], [4.882, 3.286, 22.178], [10.136, 9.685, 22.607], [10.131, 7.243, 22.56], [1.598, 7.336, 18.493], [10.133, 5.876, 21.086], [8.25, 2.158, 18.554], [1.382, 3.288, 22.18], [6.636, 0.623, 21.076], [3.132, 5.876, 21.085], [6.788, 4.828, 17.49], [5.47, 0.272, 15.916], [10.139, 6.072, 18.819], [6.452, 8.449, 18.192], [3.14, 4.706, 16.99], [4.823, 7.28, 18.51], [10.301, 5.077, 16.751], [6.633, 4.434, 22.606], [3.745, 3.062, 17.845], [6.73, 8.912, 14.469], [8.699, 3.75, 17.469], [6.761, 6.129, 19.028], [10.133, 4.433, 22.608], [1.522, 1.774, 18.26], [3.132, 4.434, 22.608], [8.997, 5.174, 13.828], [6.319, 3.576, 15.922], [4.858, 2.079, 18.793], [4.994, 5.814, 17.102], [10.323, 9.663, 16.763], [0.954, 7.916, 12.498], [7.398, 4.2, 13.827], [10.259, 7.743, 13.933], [10.079, 1.303, 18.981], [1.184, 3.628, 17.357], [0.03, 8.952, 15.146]]}, "structure_after_r2SCAN": {"cell_angstrom": [10.5, 10.5, 28.0], "elements": "O Si O O O O Si O O O Si O O Si O O Si Si Si O O Si O O O Si Si O Si O O O Si O O Si Si O O Si O Si O Si O O O O Si Si O O Si O O Si O O Si O O O O O O O Si O O O Si O O O Hf O O O O O Hf O O Hf O O Hf O O O Hf O O O Hf O O O Hf O Hf O O O O O O O O O O O Hf O O Hf Hf Hf O O Hf O O Hf Hf Hf Hf Hf Hf Hf O O O Hf Hf Hf O O O O O O Hf O Ti O Al O Al O O Ti O O O", "tags": "01001000101100110111010010110011010010011000100000010010000101110110111111221222111211221221211221211122211212222211212222212122211111112111121211111111111", "positions_angstrom": [[7.891, 5.193, 6.531], [9.26, 1.717, 10.484], [6.822, 0.282, 8.26], [1.609, 0.13, 8.211], [1.701, 1.659, 10.524], [0.536, 1.276, 6.09], [8.693, 3.921, 7.195], [8.406, 7.182, 8.232], [2.906, 6.046, 12.399], [0.491, 7.145, 8.124], [9.051, 4.676, 10.403], [7.723, 1.816, 10.061], [2.058, 3.404, 5.581], [9.74, 7.282, 9.171], [9.91, 6.039, 10.141], [7.232, 9.189, 10.157], [4.563, 2.6, 8.469], [2.498, 7.518, 11.788], [3.531, 4.771, 11.655], [7.486, 5.108, 10.804], [5.439, 8.671, 7.964], [8.659, 9.4, 10.926], [3.94, 5.146, 5.442], [1.858, 6.798, 5.851], [3.35, 4.941, 10.051], [4.308, 0.776, 6.141], [6.192, 5.912, 11.269], [2.679, 7.411, 10.156], [6.03, 9.64, 9.114], [7.02, 7.79, 6.058], [5.813, 9.944, 12.414], [3.56, 0.716, 12.012], [7.302, 1.797, 8.527], [9.759, 8.669, 9.99], [4.41, 7.724, 5.696], [0.564, 7.515, 6.528], [7.538, 7.887, 13.358], [9.622, 7.086, 5.9], [4.414, 2.258, 5.392], [3.116, 2.008, 11.199], [9.252, 0.356, 11.369], [1.221, 1.483, 9.013], [6.127, 2.892, 8.567], [3.434, 6.524, 6.178], [5.174, 4.798, 12.082], [3.928, 3.719, 7.515], [5.436, 10.142, 5.783], [4.317, 1.161, 7.732], [8.194, 6.815, 6.652], [3.628, 3.622, 5.926], [8.135, 2.38, 7.243], [5.357, 2.031, 13.717], [0.884, 2.815, 6.51], [3.536, 6.479, 7.788], [10.107, 1.377, 9.156], [1.424, 10.497, 6.589], [8.848, 4.271, 8.756], [2.868, 0.084, 5.853], [5.616, 8.594, 6.347], [9.607, 3.206, 10.979], [0.703, 9.109, 6.27], [6.514, 6.974, 12.467], [3.001, 3.333, 12.145], [3.594, 8.63, 12.192], [10.112, 3.799, 6.422], [4.094, 2.4, 9.991], [3.72, 6.403, 9.396], [1.507, 2.741, 8.026], [5.259, 6.563, 10.079], [8.585, 8.653, 12.37], [4.43, 9.895, 11.638], [4.736, 9.924, 10.045], [9.749, 5.145, 12.244], [2.02, 5.942, 16.868], [10.642, 0.421, 21.076], [8.895, 9.805, 20.789], [8.824, 5.996, 16.889], [7.143, 9.483, 22.601], [8.893, 7.081, 20.597], [8.89, 1.832, 20.59], [6.31, 0.302, 14.107], [4.101, 4.339, 15.162], [9.051, 9.064, 17.142], [5.392, 8.336, 22.178], [8.649, 6.91, 14.076], [1.465, 0.304, 16.941], [1.891, 8.337, 22.182], [1.891, 4.559, 20.792], [10.087, 3.705, 15.069], [5.391, 9.806, 20.787], [8.891, 3.083, 22.176], [8.542, 1.074, 16.743], [8.892, 4.556, 20.79], [0.525, 8.333, 18.156], [9.018, 7.334, 18.351], [3.643, 1.79, 22.546], [3.646, 7.042, 22.554], [6.869, 3.031, 18.659], [7.142, 5.67, 21.081], [3.631, 5.692, 18.977], [8.472, 2.537, 15.267], [8.078, 1.121, 14.036], [5.389, 4.558, 20.79], [7.138, 7.042, 22.549], [7.141, 1.791, 22.544], [3.717, 8.16, 18.144], [6.972, 0.576, 18.85], [5.388, 7.083, 20.594], [3.788, 0.72, 18.996], [5.389, 1.832, 20.59], [10.638, 1.789, 22.549], [1.891, 9.807, 20.789], [3.641, 0.421, 21.075], [1.888, 7.085, 20.6], [0.335, 6.078, 14.853], [7.223, 9.958, 17.137], [8.893, 8.335, 22.18], [5.672, 3.814, 14.123], [3.64, 9.483, 22.602], [1.888, 1.834, 20.592], [5.39, 3.083, 22.176], [10.643, 9.482, 22.605], [10.639, 7.04, 22.558], [2.067, 7.126, 18.486], [10.641, 5.673, 21.084], [8.756, 1.942, 18.533], [1.89, 3.085, 22.178], [7.143, 0.42, 21.074], [3.64, 5.673, 21.082], [7.248, 4.617, 17.504], [5.83, 0.224, 16.045], [10.616, 5.878, 18.821], [6.901, 8.248, 18.141], [3.567, 4.512, 17.035], [5.302, 7.084, 18.508], [10.736, 4.886, 16.724], [7.141, 4.231, 22.604], [4.174, 2.858, 17.893], [6.971, 8.817, 14.533], [9.165, 3.563, 17.483], [7.255, 5.934, 19.032], [10.641, 4.23, 22.606], [2.049, 1.584, 18.251], [3.64, 4.231, 22.606], [9.316, 5.08, 13.841], [6.738, 3.406, 15.919], [5.337, 1.862, 18.781], [5.459, 5.598, 17.137], [10.792, 9.512, 16.822], [1.08, 7.859, 12.47], [7.747, 4.06, 13.813], [10.54, 7.651, 13.991], [10.584, 1.102, 18.968], [1.639, 3.43, 17.337], [0.381, 8.873, 15.172]]}, "run_times": ["melt and quench of 2 cells with the learned potential PET-MAD, 64 runs (155 atoms): 1,878 to 4,129 s each on 4 vCPUs (AMD EPYC, Intel Xeon).", "r²SCAN relaxation, 128 runs (155 atoms): 105 to 705 s each on 16 vCPUs (AMD EPYC, Intel Xeon).", "HSE06 single point, 4 runs (155 atoms): 358 to 824 s each on 16 vCPUs (AMD EPYC, Intel Xeon)."]}